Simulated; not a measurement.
{"formula": "MgMn4Cr2O12", "space_group": "C2", "property": "magnetic ground state among collinear orders", "method": {"name": "r²SCAN+U+rVV10 (U = 1.7 eV on Mn and 1 eV on Cr)", "program": "dft", "known_error": "On oxides and halides with a U in our tests, it told rightly whether a magnet has a net moment or is an antiferromagnet in 158 of 184, missed measured ordered moments by 0.3 μB on average, and gave an order to 10 of 11 that really have none. Its competing phases and elements may have used any of our builds. Put on one zero, their energies agreed within 0.13 meV per atom in nine of ten, but about one magnetic run in fifty ended in another state."}, "notes": ["The moments are spins alone, and a site's is that within a sphere whose radius is about 0.4 of its atom's shortest bond.", "A label such as Mn1 counts that element's sites, in the structure's order.", "In our tests on oxides, the gap in r²SCAN with a U missed measured ones by 0.5 eV on average, and was about as often too wide as too narrow."], "caution": "Some of these results are doubtful; see the notes after them.", "values": {"magnetic_order": "ferromagnetic", "kind_of_order_is_decided_in_this_method": false, "net_moment_μB_per_formula_unit": 18.0, "magnetisation_T": 1.03, "site_moments_μB": {"Mn1": 2.7, "Mn2": 2.7, "Cr": 2.36, "O4": -0.08}, "list_of_orders": [{"order": "parallel spins", "energy_meV_per_magnetic_atom": 0}, {"order": "spins opposed in none of the Cr–Mn2 pairs at 2.87 Å, none of the Mn1–Mn2 pairs at 2.87 Å, none of the Cr–Mn1 pairs at 4.65 Å and 1/7 of the Mn1–Mn1 pairs at 4.98 Å", "energy_meV_per_magnetic_atom": 0.1}, {"order": "spins opposed in none of the Cr–Mn2 pairs at 2.87 Å, none of the Mn1–Mn2 pairs at 2.87 Å, all of the Cr–Mn1 pairs at 4.65 Å and none of the Mn1–Mn1 pairs at 4.98 Å", "energy_meV_per_magnetic_atom": 0.8}, {"order": "spins opposed in all of the Cr–Mn2 pairs at 2.87 Å, half of the Mn1–Mn2 pairs at 2.87 Å, none of the Cr–Mn1 pairs at 4.65 Å and 5/7 of the Mn1–Mn1 pairs at 4.98 Å", "energy_meV_per_magnetic_atom": 11.6}, {"order": "Cr opposed to Mn (spins opposed in all of the Cr–Mn2 pairs at 2.87 Å, none of the Mn1–Mn2 pairs at 2.87 Å, all of the Cr–Mn1 pairs at 4.65 Å and none of the Mn1–Mn1 pairs at 4.98 Å)", "energy_meV_per_magnetic_atom": 24}]}, "structure": {"cell": {"a": 8.642, "b": 4.972, "c": 9.574, "beta": 99.12}, "sites": [["Mg", "2a", 0, 0.0813, 0], ["Mn", "4c", 0.0427, 0.4175, 0.2643], ["Mn", "4c", 0.1248, 0.9147, 0.7358], ["Cr", "4c", 0.2106, 0.9147, 0.2669], ["O", "4c", 0.0192, 0.7597, 0.154], ["O", "4c", 0.1014, 0.5878, 0.6378], ["O", "4c", 0.1337, 0.2393, 0.8465], ["O", "4c", 0.0541, 0.0881, 0.3633], ["O", "4c", 0.2265, 0.5704, 0.3627], ["O", "4c", 0.3174, 0.7499, 0.8461]], "relaxed_in": "r²SCAN+U+rVV10 (U = 1.7 eV on Mn and 1 eV on Cr)", "starting_structure": "a calculated one from the Materials Project"}, "ground_state": {"method": "r²SCAN+U+rVV10", "program": "dft", "energy_above_hull_meV_per_atom": 90}, "notes_on_the_results": {"notes": ["By their coarse meshes of k-points, the list's energies can be several meV off.", "The crystal's relaxation moved far from the starting structure.", "The magnetic order is undecided, since the lowest states are too close to rank with confidence. One of them has opposed spins and no net moment, and the values are for another.", "This is the lowest state found from 52 collinear starts. The list's distances and energies, per Mn or Cr atom, are from rougher runs with fewer k-points, on the structure relaxed from parallel spins. With the full k-points, and relaxed only where that promised a gain, the best other state lies 0.1 meV per Mn or Cr atom higher. The gap depends on the order: in r²SCAN+U+rVV10 and on the same k-points, another state, with opposed spins and no net moment, has a gap that is 0.08 eV wider. In the rougher runs, an opposed order at +0.8 meV per Mn or Cr atom has a gap in r²SCAN+U+rVV10 that is 0.18 eV wider than parallel spins'. The list leaves out further states, from +0.8 up."]}}